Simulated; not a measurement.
{"series": "Guests making the same hops into vacancies of amorphous TaB₂, in which only the guest changes", "guest": "Zr", "host": "amorphous TaB₂", "what": "One Zr atom on a site of Ta, hopping into a vacancy of that site's element beside it. A real glass needn't diffuse by vacancies, which can close up, above all when it's warm.", "method": "Plane-wave PAW DFT in our DFT code, in neutral cells at the host's own lattice, with a Gaussian smearing of 0.1 eV and no vibrational terms. r²SCAN relaxed the atoms to about 0.025 eV/Å, and ran climbing-image elastic bands to 0.06, at the one k-point (¼, ¼, ¼) and without the program's default test that a top has only one unstable direction. Its energies are single points with a search for lower electronic states, on a shifted 2×2×2 mesh, with a smooth cutoff centred on 510 eV, and are extrapolated to no smearing. PBEsol and RPBE have the same structures, scaled to the host's volume in that functional, with no relaxation or search of their own, so a very low barrier can come out negative. They start from r²SCAN's state, or for a foreign guest from V to Ni afresh, with a moment on it.", "search": "The learned potential PET-MAD-S 1.6 tried 24 random vacancies, each with up to three of its nearest like atoms. 24 stayed open at both ends of a hop with a barrier, and each took its easiest such hop. r²SCAN ran 12 of them for the host's own atom, and these are among those that it confirmed. So they aren't a fair sample of all its sites, and probably favour that atom over a guest. A guest starts from that atom's band. The potential also relaxed three bowed paths for it, and r²SCAN ran the lowest that went another way, if that was about as low. Other neighbours' hops, and the vacancy's way back round the guest, weren't tried.", "definitions": "The substitution energy is that of exchanging a host atom for the guest, with both elements as reservoirs. It and the binding count from any lower state to which the host relaxed once its atom was put back (host_settled_by_eV). A vacancy's formation energy is against its own element too. The binding is positive where the guest makes the vacancy cheaper to form. The barrier is the path's top over its start. The activation over the host's own atom is the guest's barrier, less that atom's on the same hop and less the binding. An element's reference is its crystal, relaxed in each functional: hexagonal close-packed Zr; body-centred cubic Ta. A rate is (kT/h) exp(−barrier/kT), with that prefactor assumed, for a guest that is already at the start. It ignores the hop back, and so is no rate of diffusion. Neighbours lie within 0.45 Å of the sum of the two covalent radii. Charges and volumes are Bader's, and are null where the program warned of unstable basins at or beside the guest, and for Be, whose charges proved erratic. Moments are Hirshfeld's, and in a host that is otherwise no magnet a small one on the cell alone may be an artefact. atoms_near lists those within 3.6 Å of the guest, by their x, y and z from it in Å. band is at the one k-point, and gives each image's distance of the guest from its start in Å, and its energy in eV. Of the other bands, an unfinished one was usually stopped as too high, so its top is no saddle, and one to no well ends under 0.05 eV below its top. band's_warnings are the program's own codes. estimated_change_at_a_relaxed_volume_eV comes from the pressures and the bulk modulus, and isn't included in any value.", "lab_check": "This sort of host hasn't been checked. In metallic glasses, changes between guests in the main method's mean activation over the host's own atom missed those in measured activation energies of diffusion by 105% of their size.", "known_errors": "Sites differ, and one guest's barriers in one host scatter by a median 60% of their mean. A missed path leaves a barrier too high. Twice as many bowed paths from another seed moved 48 barriers by a mean of 0.000 eV (0.0% of their mean size). Going from the one k-point to the mesh moved 1309 barriers of voids and vacancies by a mean of 0.05 eV (5% of their mean size), and a 3×3×3 mesh then moved 16 voids' barriers by a mean of 0.02 eV (1% of their mean size). VASP's r²SCAN, on the same structures, differed from 23 barriers by a mean of 0.005 eV (0.5% of their mean size). The test of a top's order left 13 voids' barriers unchanged, 12 of them in metallic glasses. Three more, in trial cells of nitrides, gave no comparison, as the repeat found a lower start. No larger cell was tried.", "the_host": {"cells": "3 periodic cells with no surface, chosen from four or five for a low energy and no strong Bragg peak, though so small a cell can be partly ordered or demixed. Learned potentials quenched them from the melt (NEP89, under 1 GPa, at about 40 K/ps). The learned PET-MAD-S 1.6 annealed each briefly and kept whichever of 520 or more local disturbances, swaps of unlike atoms among them, lowered it, and r²SCAN relaxed it to about zero stress. Such a glass can still settle further, and a deposited film can be more porous, less pure or crystalline.", "atoms_in_a_cell": {"B": 80, "Ta": 40}, "in_r²SCAN_without_spin": {"density_g_cm3": 11.28, "one_cell's_rough_bulk_modulus_GPa": 250, "states_at_the_Fermi_level_per_eV_and_atom": 0.24, "mean_Bader_charges_e": {"B": -0.72, "Ta": 1.44}}}, "over_the_hops": {"on_Ta_sites": {"substitution_energy_eV": {"count": 4, "mean": {"r²SCAN": -0.52, "PBEsol": -0.52, "RPBE": -0.5}, "r²SCAN's_range": [-0.93, 0.22], "r²SCAN's_standard_error": 0.26, "methods'_agreement_beyond_0.05_eV": {"on_each_member's_sign": {"agree": 4, "disagree": 0}, "on_each_pair's_order": {"agree": 6, "disagree": 0}}}, "binding_to_the_vacancy_eV": {"count": 4, "mean": {"r²SCAN": 0.21, "PBEsol": 0.18, "RPBE": 0.18}, "r²SCAN's_range": [-0.1, 0.69], "r²SCAN's_standard_error": 0.17, "methods'_agreement_beyond_0.05_eV": {"on_each_member's_sign": {"agree": 3, "disagree": 0, "too_close_to_tell": 1}, "on_each_pair's_order": {"agree": 6, "disagree": 0}}}, "barrier_eV": {"count": 4, "mean": {"r²SCAN": 1.75, "PBEsol": 1.81, "RPBE": 1.7}, "r²SCAN's_range": [0.54, 2.74], "r²SCAN's_standard_error": 0.47, "methods'_agreement_beyond_0.05_eV": {"on_each_member's_sign": {"agree": 4, "disagree": 0}, "on_each_pair's_order": {"agree": 6, "disagree": 0}}}, "activation_over_the_host's_own_atom_eV": {"count": 4, "mean": {"r²SCAN": -0.35, "PBEsol": -0.34, "RPBE": -0.31}, "r²SCAN's_range": [-1.24, 0.18], "r²SCAN's_standard_error": 0.33, "methods'_agreement_beyond_0.05_eV": {"on_each_member's_sign": {"agree": 3, "disagree": 0, "too_close_to_tell": 1}, "on_each_pair's_order": {"agree": 5, "disagree": 0, "too_close_to_tell": 1}}}}}, "hops": [{"hop": 1, "cell": 1, "between_sites_of": "Ta", "barrier_eV": {"r²SCAN": 2.11, "PBEsol": 2.31, "RPBE": 2.04}, "end_over_start_eV": {"r²SCAN": 0.21, "PBEsol": 0.36, "RPBE": 0.23}, "substitution_energy_eV": {"r²SCAN": -0.93, "PBEsol": -0.91, "RPBE": -0.87}, "binding_to_the_vacancy_eV": {"r²SCAN": 0.03, "PBEsol": -0.01, "RPBE": 0.01}, "activation_over_the_host's_own_atom_eV": {"r²SCAN": 0.18, "PBEsol": 0.16, "RPBE": 0.18}, "barrier_of_the_host's_own_atom_eV": {"r²SCAN": 1.9, "PBEsol": 2.16, "RPBE": 1.85}, "vacancy's_formation_energy_with_no_guest_eV": {"r²SCAN": 2.58, "PBEsol": 2.84, "RPBE": 2.42}, "log10_of_the_hop's_rate_per_s": {"100 °C": {"r²SCAN": -15.5, "PBEsol": -18.3, "RPBE": -14.7, "spread": 3.6}, "400 °C": {"r²SCAN": -2.6, "PBEsol": -4.2, "RPBE": -2.2, "spread": 2.0}}, "in_r²SCAN": {"with_no_vacancy": {"distance_from_the_site_Å": 0.1, "neighbours": {"B": {"count": 11, "shortest_Å": 2.39, "mean_Å": 2.62}, "Ta": {"count": 8, "shortest_Å": 2.96, "mean_Å": 3.14}}, "charge_e": 1.59, "volume_Å³": 12.2, "moment_μB": 0.0}, "at_the_start": {"neighbours": {"B": {"count": 11, "shortest_Å": 2.4, "mean_Å": 2.61}, "Ta": {"count": 7, "shortest_Å": 2.95, "mean_Å": 3.17}}, "charge_e": 1.65, "volume_Å³": 12.5, "moment_μB": 0.0, "atoms_near": "B 1.96 -1.38 0.16; B 1.34 2.05 0.25; B -1.37 -1.95 0.70; B 1.29 -1.24 1.73; B -0.41 -1.44 2.03; B 1.24 -1.82 -1.34; B -0.17 2.34 1.09; B 0.14 0.72 -2.63; B -1.81 2.01 0.60; B -2.54 -1.18 -0.32; B 1.07 -0.71 -2.63; Ta -0.96 -1.97 -1.98; Ta -0.50 2.60 -1.32; Ta 0.42 0.61 3.03; Ta 2.95 0.50 1.08; Ta 2.25 1.46 -1.76; Ta -2.74 0.71 -1.57; Ta 0.54 -3.39 0.71"}, "at_the_top": {"neighbours": {"B": {"count": 8, "shortest_Å": 2.32, "mean_Å": 2.56}, "Ta": {"count": 6, "shortest_Å": 2.86, "mean_Å": 3.3}}, "charge_e": 1.57, "volume_Å³": 14.0, "moment_μB": 0.0, "atoms_near": "B -0.62 2.23 -0.09; B -0.15 -2.33 -0.04; B 0.81 -1.86 1.31; B -1.39 -1.63 -1.15; B -2.17 1.22 -0.08; B 1.05 2.24 0.32; Ta -1.58 0.41 -2.35; Ta 1.68 0.26 2.34; B 2.44 1.60 -0.46; B 2.45 -1.54 0.93; B -1.88 -2.38 0.31; Ta 0.73 2.19 -2.06; B 0.06 -1.48 2.83; B -1.88 2.59 -1.13; Ta 0.28 -2.23 -2.66; B 3.11 -1.70 -0.61"}, "moving_most_across_the_top": "the guest", "at_the_end": {"neighbours": {"B": {"count": 10, "shortest_Å": 2.37, "mean_Å": 2.51}, "Ta": {"count": 6, "shortest_Å": 2.98, "mean_Å": 3.23}}, "charge_e": 1.7, "volume_Å³": 12.4, "moment_μB": 0.0}, "jump_Å": 2.86, "neighbours_left_behind": 12, "other_atoms_that_moved_over_1_Å": [], "band": [[0.0, 0.0], [0.2, 0.23], [0.6, 0.95], [1.0, 1.65], [1.4, 1.96], [1.9, 1.77], [2.5, 0.69], [2.9, 0.23]], "moved_with_spin": false, "rise_in_the_cell's_pressure_from_start_to_top_GPa": 1.34, "estimated_change_at_a_relaxed_volume_eV": {"barrier": 0.0}}}, {"hop": 2, "cell": 1, "between_sites_of": "Ta", "barrier_eV": {"r²SCAN": 2.74, "PBEsol": 2.72, "RPBE": 2.59}, "end_over_start_eV": {"r²SCAN": 0.2, "PBEsol": 0.18, "RPBE": 0.22}, "substitution_energy_eV": {"r²SCAN": -0.76, "PBEsol": -0.7, "RPBE": -0.72}, "binding_to_the_vacancy_eV": {"r²SCAN": 0.21, "PBEsol": 0.19, "RPBE": 0.17}, "activation_over_the_host's_own_atom_eV": {"r²SCAN": 0.13, "PBEsol": 0.05, "RPBE": 0.1}, "barrier_of_the_host's_own_atom_eV": {"r²SCAN": 2.4, "PBEsol": 2.49, "RPBE": 2.32}, "vacancy's_formation_energy_with_no_guest_eV": {"r²SCAN": 2.21, "PBEsol": 2.64, "RPBE": 2.1}, "log10_of_the_hop's_rate_per_s": {"100 °C": {"r²SCAN": -24.1, "PBEsol": -23.9, "RPBE": -22.1, "spread": 2.0}, "400 °C": {"r²SCAN": -7.4, "PBEsol": -7.3, "RPBE": -6.3, "spread": 1.1}}, "in_r²SCAN": {"with_no_vacancy": {"distance_from_the_site_Å": 0.1, "neighbours": {"B": {"count": 12, "shortest_Å": 2.32, "mean_Å": 2.53}, "Ta": {"count": 8, "shortest_Å": 3.03, "mean_Å": 3.3}}, "charge_e": 1.68, "volume_Å³": 11.5, "moment_μB": 0.0}, "at_the_start": {"neighbours": {"B": {"count": 12, "shortest_Å": 2.31, "mean_Å": 2.54}, "Ta": {"count": 7, "shortest_Å": 3.04, "mean_Å": 3.36}}, "charge_e": 1.75, "volume_Å³": 11.8, "moment_μB": 0.0}, "at_the_top": {"neighbours": {"B": {"count": 9, "shortest_Å": 2.16, "mean_Å": 2.39}, "Ta": {"count": 6, "shortest_Å": 2.94, "mean_Å": 3.45}}, "charge_e": 1.72, "volume_Å³": 12.4, "moment_μB": 0.0, "atoms_near": "B -1.90 -0.64 -0.81; B 1.91 0.20 1.13; B 2.01 1.06 -0.30; B -1.55 -1.66 0.61; B 1.05 1.41 -1.60; B 1.18 -1.20 1.68; B -0.67 -1.12 2.04; B -2.28 1.02 -0.58; B -0.05 -2.43 1.19; Ta -0.91 0.84 -2.66; Ta 0.40 0.68 2.97; B 1.54 2.72 -0.69; Ta -2.57 0.21 1.96; B -1.16 2.18 2.09; B 1.64 0.50 -2.91; B 3.40 0.29 0.25; B 0.60 -2.90 -1.72; B -2.07 2.46 -1.55; B 2.18 -2.20 -1.79"}, "moving_most_across_the_top": "the guest", "at_the_end": {"neighbours": {"B": {"count": 12, "shortest_Å": 2.35, "mean_Å": 2.59}, "Ta": {"count": 7, "shortest_Å": 2.95, "mean_Å": 3.22}}, "charge_e": 1.72, "volume_Å³": 11.9, "moment_μB": 0.0}, "jump_Å": 2.59, "neighbours_left_behind": 13, "other_atoms_that_moved_over_1_Å": [], "band": [[0.0, 0.0], [0.3, 0.35], [0.8, 1.8], [1.4, 2.73], [1.8, 2.12], [2.1, 1.01], [2.4, 0.32], [2.6, 0.15]], "moved_with_spin": false, "rise_in_the_cell's_pressure_from_start_to_top_GPa": 0.74, "estimated_change_at_a_relaxed_volume_eV": {"barrier": 0.0}}}, {"hop": 3, "cell": 2, "between_sites_of": "Ta", "barrier_eV": {"PBEsol": 1.7, "RPBE": 1.64}, "end_over_start_eV": {"r²SCAN": -0.62, "PBEsol": -0.63, "RPBE": -0.55}, "substitution_energy_eV": {"r²SCAN": -0.6, "PBEsol": -0.62, "RPBE": -0.57}, "binding_to_the_vacancy_eV": {"r²SCAN": -0.1, "PBEsol": -0.1, "RPBE": -0.08}, "activation_over_the_host's_own_atom_eV": {"PBEsol": -0.47, "RPBE": -0.42}, "barrier_of_the_host's_own_atom_eV": {"r²SCAN": 2.2, "PBEsol": 2.27, "RPBE": 2.14}, "vacancy's_formation_energy_with_no_guest_eV": {"r²SCAN": 2.17, "PBEsol": 2.62, "RPBE": 2.06}, "log10_of_the_hop's_rate_per_s": {"100 °C": {"r²SCAN": -8.8, "PBEsol": -10.1, "RPBE": -9.3, "spread": 1.3}, "400 °C": {"r²SCAN": 1.1, "PBEsol": 0.4, "RPBE": 0.9, "spread": 0.7}}, "in_r²SCAN": {"with_no_vacancy": {"distance_from_the_site_Å": 0.1, "neighbours": {"B": {"count": 11, "shortest_Å": 2.2, "mean_Å": 2.52}, "Ta": {"count": 8, "shortest_Å": 3.02, "mean_Å": 3.23}}, "charge_e": 1.65, "volume_Å³": 11.5, "moment_μB": 0.0}, "at_the_start": {"neighbours": {"B": {"count": 12, "shortest_Å": 2.2, "mean_Å": 2.56}, "Ta": {"count": 7, "shortest_Å": 3.05, "mean_Å": 3.26}}, "charge_e": 1.68, "volume_Å³": 11.9, "moment_μB": 0.0}, "at_the_top": {"neighbours": {"B": {"count": 10, "shortest_Å": 2.17, "mean_Å": 2.64}, "Ta": {"count": 5, "shortest_Å": 2.7, "mean_Å": 3.21}}, "charge_e": 1.62, "volume_Å³": 13.1, "moment_μB": 0.0, "atoms_near": "B -0.86 -0.87 1.79; B 1.59 1.45 -1.01; B -0.63 -1.78 -1.65; B 1.87 1.50 0.76; B -2.08 0.98 -1.20; B -1.96 -0.64 -1.67; Ta -0.03 0.57 -2.64; B -1.55 0.58 2.27; B 2.06 0.05 -2.02; B 0.46 -1.76 2.30; B 2.65 0.11 1.32; Ta -2.86 -0.77 0.66; Ta 0.93 0.63 2.84; B 2.01 -1.35 1.88; B -0.90 2.23 1.98; B 0.82 2.57 1.56; B 0.58 2.76 -1.58; B 3.02 -1.39 0.43; B 0.27 -3.18 -1.00; Ta -1.13 -3.04 1.01; B 3.00 -1.34 -1.32"}, "moving_most_across_the_top": "the guest", "at_the_end": {"neighbours": {"B": {"count": 11, "shortest_Å": 2.35, "mean_Å": 2.49}, "Ta": {"count": 7, "shortest_Å": 2.98, "mean_Å": 3.28}}, "charge_e": 1.7, "volume_Å³": 12.1, "moment_μB": 0.0}, "jump_Å": 2.97, "neighbours_left_behind": 13, "other_atoms_that_moved_over_1_Å": [], "band": [[0.0, 0.0], [0.2, 0.1], [0.7, 0.74], [1.2, 1.33], [1.8, 1.68], [2.3, 1.02], [2.7, -0.17], [3.0, -0.52]], "moved_with_spin": false, "rise_in_the_cell's_pressure_from_start_to_top_GPa": 0.17, "estimated_change_at_a_relaxed_volume_eV": {"barrier": 0.0}}}, {"hop": 4, "cell": 3, "between_sites_of": "Ta", "barrier_eV": {"r²SCAN": 0.54, "PBEsol": 0.52, "RPBE": 0.53}, "end_over_start_eV": {"r²SCAN": -0.6, "PBEsol": -0.63, "RPBE": -0.57}, "substitution_energy_eV": {"r²SCAN": 0.22, "PBEsol": 0.14, "RPBE": 0.17}, "binding_to_the_vacancy_eV": {"r²SCAN": 0.69, "PBEsol": 0.63, "RPBE": 0.61}, "activation_over_the_host's_own_atom_eV": {"r²SCAN": -1.24, "PBEsol": -1.08, "RPBE": -1.1}, "barrier_of_the_host's_own_atom_eV": {"r²SCAN": 1.09, "PBEsol": 0.97, "RPBE": 1.02}, "vacancy's_formation_energy_with_no_guest_eV": {"r²SCAN": 2.67, "PBEsol": 2.96, "RPBE": 2.54}, "log10_of_the_hop's_rate_per_s": {"100 °C": {"r²SCAN": 5.6, "PBEsol": 5.9, "RPBE": 5.7, "spread": 0.3}, "400 °C": {"r²SCAN": 9.1, "PBEsol": 9.3, "RPBE": 9.2, "spread": 0.2}}, "in_r²SCAN": {"with_no_vacancy": {"distance_from_the_site_Å": 0.1, "neighbours": {"B": {"count": 9, "shortest_Å": 2.26, "mean_Å": 2.37}, "Ta": {"count": 8, "shortest_Å": 2.88, "mean_Å": 3.27}}, "charge_e": 1.6, "volume_Å³": 11.3, "moment_μB": 0.0}, "at_the_start": {"neighbours": {"B": {"count": 9, "shortest_Å": 2.29, "mean_Å": 2.41}, "Ta": {"count": 7, "shortest_Å": 3.12, "mean_Å": 3.34}}, "charge_e": 1.69, "volume_Å³": 12.3, "moment_μB": 0.0, "atoms_near": "B -1.32 0.49 1.81; B -0.73 -1.68 -1.46; B 2.17 -0.64 -0.72; B 0.12 1.37 2.00; B 0.94 -1.11 -1.94; B -1.96 0.81 -1.20; B -1.49 -1.95 -0.02; B -0.81 1.93 -1.33; B -1.74 -1.12 1.41; Ta 2.58 -0.16 1.75; Ta -0.73 0.33 -3.05; Ta 0.97 -2.98 -0.53; Ta -1.98 2.41 0.69; B 1.24 -2.40 1.74; B 1.74 2.06 1.86; B 3.12 0.95 -0.41; Ta -0.21 -0.97 3.20; B 0.34 2.39 -2.43"}, "at_the_top": {"neighbours": {"B": {"count": 10, "shortest_Å": 2.34, "mean_Å": 2.54}, "Ta": {"count": 6, "shortest_Å": 3.03, "mean_Å": 3.29}}, "charge_e": 1.72, "volume_Å³": 12.8, "moment_μB": 0.0, "atoms_near": "B -1.39 1.40 -1.25; B -0.39 0.83 2.18; B 1.83 -1.40 -0.65; B 0.46 -1.68 -1.75; B -2.33 0.12 -0.97; B -1.74 -0.14 1.86; B -1.20 -1.92 -1.19; B 2.65 0.22 -0.25; B 1.25 1.41 2.02; B -0.05 1.73 -2.18; Ta 2.15 -0.86 1.96; Ta 1.91 0.19 -2.47; Ta -1.16 -0.25 -2.91; Ta -2.46 1.80 0.87; B -1.95 -2.53 0.16; B -2.23 -1.73 1.62; Ta 0.42 -3.48 -0.26; B 1.33 3.04 1.37"}, "moving_most_across_the_top": "the guest", "at_the_end": {"neighbours": {"B": {"count": 9, "shortest_Å": 2.35, "mean_Å": 2.48}, "Ta": {"count": 8, "shortest_Å": 3.01, "mean_Å": 3.31}}, "charge_e": 1.69, "volume_Å³": 12.3, "moment_μB": 0.0}, "jump_Å": 2.29, "neighbours_left_behind": 9, "other_atoms_that_moved_over_1_Å": [], "band": [[0.0, 0.0], [0.0, -0.01], [0.3, 0.22], [0.8, 0.58], [1.1, 0.42], [1.6, 0.05], [2.0, -0.33], [2.3, -0.54]], "band's_warnings": ["neb_end_point"], "moved_with_spin": false, "rise_in_the_cell's_pressure_from_start_to_top_GPa": -0.31, "estimated_change_at_a_relaxed_volume_eV": {"barrier": -0.01}}}], "run_times": ["r²SCAN relaxations and elastic bands in our DFT code, for a hop into a vacancy, 4 runs (119 atoms): 23 to 34 s each on one H200.", "searches for lower electronic states, and single points in r²SCAN, PBEsol and RPBE, in our DFT code, 7 runs (119 to 120 atoms): 27 to 85 s each on one H200.", "a search for paths on the learned potential PET-MAD-S 1.6, 4 runs (119 atoms): 456 to 1,158 s each on 4 vCPUs (AMD EPYC, Intel Xeon).", "r²SCAN relaxations and elastic bands in our DFT code, for a hop into a vacancy, 4 runs (119 atoms): 22 to 29 s each on one H100.", "searches for lower electronic states, and single points in r²SCAN, PBEsol and RPBE, in our DFT code, 8 runs (119 to 120 atoms): 27 to 70 s each on one H100.", "r²SCAN relaxations in our DFT code, of a guest on the host's site, 4 runs (120 atoms): 139 to 163 s each on 8 vCPUs (AMD EPYC 9755).", "r²SCAN relaxation of an element's crystal in our DFT code, 2 runs (1 to 2 atoms): 11 to 12 s each on 8 vCPUs (AMD EPYC).", "PBEsol relaxation of an element's crystal in our DFT code, 2 runs (1 to 2 atoms): 8 s each on 8 vCPUs (AMD EPYC).", "RPBE relaxation of an element's crystal in our DFT code, 2 runs (1 to 2 atoms): 9 s each on 8 vCPUs (AMD EPYC)."]}